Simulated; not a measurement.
{"material": "amorphous SiO₂/largely crystalline HfO₂ with an oxide layer of 75% La and 25% B", "family": "dipole layers between amorphous silica and largely crystalline hafnia", "design": {"dopant": "B", "codopant": "La", "share": 75}, "added_cations_1e14_per_cm2": {"B": 1.81, "La": 5.44}, "method": "Learned potentials made this structure. NEP89 quenched the two films, and PET-MAD relaxed them, and then, with every mass set to 25 u, melted the middle of the stack at 5000 K, held it at 3200 K for 4.5 ps, cooled it to 1400 K in 9 ps and then to 100 K, and relaxed it. r²SCAN at 500 eV (PAW, Γ point, dipole correction) then relaxed it for up to 12 steps, towards 0.12 eV/Å. Atoms tagged 0 stayed where the potentials put them, and those tagged 2 moved as one body. The undoped stacks' and crystalline oxides' values were calculated beforehand in the DFT code, with the same PAW files. A threshold shift is the vacuum step of a blank, which is the same stack with a layer of HfO₂, less this stack's.", "check_against_measurements": "This method missed its check: for six elements, differences between mean shifts were 0.32 V off, where 0.25 was allowed and predicting no change gives 0.44. That supports a large change's direction, and not its size. The other quantities are unchecked.", "limits": "There is no silicon channel, gate metal or fixed charge, and the layer was put at the interface by hand. The potentials have no explicit long-range electrostatics. PET-MAD's energies favour large dipoles more than r²SCAN's do, so it probably exaggerates differences between layers. The slab's free faces can set its gap. The melt's height is fixed by an assumed volume for each oxide, which the added thickness mostly repeats.", "note": "This is one small glass. Its step scatters from glass to glass by 0.6 to 1.2 V, depending on the layer, so only the mean of many is a prediction. A state's shares are as the DFT code divides it among the atoms, and another division would give other shares.", "zero_of_the_shifts": "The blank only adds HfO₂ to HfO₂, which should shift nothing, yet its vacuum step lies 0.26 ± 0.05 V from that of the stack with no layer, for an unknown cause. So the zero of these shifts is unsure by about that much, and those from the blank were mostly more negative than the measured ones.", "threshold_shift_of_all_cells_V": {"mean": -0.609, "standard_error": 0.068, "cells": 127, "mean_from_the_stack_with_no_layer": -0.345}, "r2SCAN": {"vacuum_step_hafnia_less_silica_eV": -0.705, "slab_gap_eV": 4.166, "highest_filled_state_shares": {"O": 0.96, "Si": 0.0, "Hf": 0.04, "B": 0.0, "La": 0.0}, "lowest_empty_state_shares": {"O": 0.37, "Si": 0.0, "Hf": 0.32, "B": 0.0, "La": 0.3}, "threshold_shift_V": -0.903, "largest_force_left_eV_per_angstrom": 0.107, "dopants": {"B": {"effective_coordination_number": 2.96, "oxygen_bond_angstrom": 1.373, "share_of_its_oxygens_on_Si": 0.0, "share_of_its_oxygens_on_Hf": 1.0}, "La": {"effective_coordination_number": 5.97, "oxygen_bond_angstrom": 2.467, "share_of_its_oxygens_on_Si": 0.48, "share_of_its_oxygens_on_Hf": 0.56}}, "Si_O_Si_bridges": 43, "oxygens_on_one_Si": 10, "O_O_bonds": 0}, "structure_from_the_learned_potentials": {"cell_angstrom": [10.5, 10.5, 29.0], "elements": "O O O Si O Si O Si O O O Si Si O Si O Si O O Si O O O Si Si O O O Si Si O Si O Si O Si O Si O Si O O Si O Si O O O O Si O O O O O O O O O O Si O Si O Si O O O O O Si O Hf Hf O Hf O O O O O O Hf O Hf Hf O Hf O Hf O O O O O Hf Hf Hf O O Hf O Hf O O O O Hf Hf O O O Hf O O O Hf O O Hf O O O Hf O O O O O O Hf O Hf O O O Hf O O Hf O O Hf O O O B La La O O O O La O O O La O La O B La O", "tags": "11101001101000111110100100000011100101010110010010110101001111001000111022211212212212111122111211121212112121212212112221222121211121221212122111111111111111111111", "positions_angstrom": [[2.731, 5.776, 10.096], [3.376, 1.305, 12.173], [4.875, 0.315, 9.948], [3.048, 6.274, 8.545], [5.903, 5.926, 9.991], [3.704, 4.766, 6.08], [3.866, 1.414, 7.59], [2.872, 10.412, 11.495], [5.966, 8.09, 13.241], [5.513, 8.206, 5.465], [6.882, 4.698, 12.226], [8.765, 9.824, 6.398], [5.03, 0.634, 8.407], [2.208, 0.648, 5.641], [0.109, 9.289, 11.612], [4.109, 9.371, 11.752], [5.644, 7.257, 9.095], [8.173, 6.752, 11.288], [8.276, 1.483, 9.995], [8.962, 6.721, 6.589], [4.221, 6.513, 12.251], [8.94, 5.704, 7.868], [10.147, 10.12, 5.553], [3.083, 5.523, 11.69], [7.987, 1.631, 8.384], [7.657, 6.452, 5.618], [0.04, 3.918, 9.026], [5.44, 9.821, 7.515], [5.764, 9.775, 5.908], [8.961, 4.293, 8.665], [1.471, 9.977, 12.229], [5.483, 9.669, 10.918], [0.314, 1.314, 9.39], [3.611, 1.467, 5.99], [2.461, 5.691, 5.477], [7.212, 5.55, 10.866], [8.666, 0.412, 7.587], [8.076, 0.84, 11.461], [1.766, 6.825, 7.724], [1.017, 10.353, 9.182], [6.324, 6.992, 7.662], [8.098, 4.476, 10.003], [2.593, 2.745, 12.155], [6.371, 1.542, 8.457], [6.106, 6.777, 6.057], [7.389, 3.772, 14.772], [8.414, 3.063, 7.735], [5.112, 5.533, 5.654], [2.457, 10.473, 9.916], [1.471, 6.856, 6.114], [6.112, 8.491, 10.016], [0.278, 9.15, 10.002], [4.819, 0.511, 5.313], [3.613, 4.016, 12.096], [8.879, 8.308, 6.994], [6.774, 10.313, 11.667], [3.632, 4.993, 7.7], [3.628, 3.132, 5.667], [10.277, 7.976, 12.453], [10.117, 3.143, 11.553], [4.905, 6.998, 13.64], [3.553, 4.014, 15.826], [1.202, 9.896, 6.06], [1.726, 8.403, 5.58], [7.032, 5.005, 13.806], [1.096, 9.805, 7.664], [4.09, 7.516, 8.743], [7.354, 10.024, 5.581], [9.303, 10.273, 11.729], [1.948, 2.84, 10.659], [0.406, 2.77, 10.185], [10.402, 6.494, 5.847], [4.086, 9.386, 23.253], [9.343, 9.381, 23.265], [5.233, 0.633, 23.687], [3.038, 9.588, 19.564], [6.927, 2.178, 18.003], [0.306, 2.381, 21.868], [10.332, 4.821, 14.811], [5.558, 5.885, 21.868], [5.229, 4.135, 23.682], [1.607, 4.003, 20.034], [4.082, 5.882, 23.252], [8.089, 2.381, 21.682], [3.708, 8.775, 16.368], [1.424, 0.633, 22.15], [4.53, 9.132, 18.316], [0.313, 4.058, 18.559], [1.674, 0.706, 19.965], [7.904, 5.903, 19.356], [0.309, 9.382, 21.87], [8.084, 5.884, 21.681], [4.225, 0.856, 19.514], [10.171, 9.457, 17.516], [0.154, 7.601, 15.716], [1.419, 7.631, 22.146], [5.725, 0.433, 18.163], [3.029, 2.505, 19.606], [6.721, 4.072, 20.057], [2.793, 0.637, 23.626], [0.451, 0.763, 18.222], [10.486, 7.627, 23.68], [0.441, 9.659, 15.539], [5.228, 7.633, 23.683], [9.728, 2.423, 18.068], [6.92, 0.503, 19.97], [8.047, 0.633, 23.643], [0.795, 7.729, 18.057], [4.083, 2.382, 23.255], [1.832, 2.496, 17.965], [2.832, 5.879, 21.663], [5.643, 5.669, 14.357], [1.42, 4.131, 22.148], [2.838, 9.394, 21.665], [7.025, 7.669, 20.039], [5.564, 9.386, 21.873], [9.204, 6.168, 15.875], [8.249, 5.39, 17.394], [2.789, 4.134, 23.621], [9.341, 2.378, 23.265], [0.304, 5.88, 21.865], [4.502, 3.748, 19.13], [8.043, 7.633, 23.638], [6.674, 4.133, 22.164], [10.486, 4.13, 23.682], [5.754, 9.193, 16.064], [2.836, 2.38, 21.664], [2.081, 9.794, 17.775], [2.79, 7.635, 23.615], [5.927, 5.53, 18.491], [8.329, 9.188, 19.536], [4.744, 1.454, 16.73], [9.338, 5.879, 23.264], [7.3, 9.483, 17.774], [8.043, 4.132, 23.638], [8.093, 9.39, 21.682], [8.227, 2.236, 19.509], [10.49, 0.63, 23.685], [1.683, 7.987, 19.817], [6.678, 0.634, 22.167], [9.402, 7.448, 19.084], [5.563, 2.383, 21.874], [6.673, 7.634, 22.165], [9.216, 4.261, 19.715], [2.559, 7.3, 17.04], [1.774, 5.762, 12.617], [6.976, 8.802, 16.557], [2.108, 5.683, 15.24], [9.694, 2.295, 14.031], [8.009, 1.805, 12.708], [7.846, 7.959, 15.94], [9.424, 0.477, 19.591], [9.558, 10.288, 14.368], [8.069, 8.613, 13.393], [8.241, 6.13, 13.992], [0.546, 1.118, 16.116], [3.82, 7.406, 14.771], [2.757, 1.841, 15.606], [2.474, 9.858, 15.187], [10.042, 5.575, 12.214], [0.476, 5.711, 17.463], [5.62, 4.491, 19.292], [5.764, 3.781, 16.555], [1.682, 2.711, 13.506]]}, "structure_after_r2SCAN": {"cell_angstrom": [10.5, 10.5, 29.0], "elements": "O O O Si O Si O Si O O O Si Si O Si O Si O O Si O O O Si Si O O O Si Si O Si O Si O Si O Si O Si O O Si O Si O O O O Si O O O O O O O O O O Si O Si O Si O O O O O Si O Hf Hf O Hf O O O O O O Hf O Hf Hf O Hf O Hf O O O O O Hf Hf Hf O O Hf O Hf O O O O Hf Hf O O O Hf O O O Hf O O Hf O O O Hf O O O O O O Hf O Hf O O O Hf O O Hf O O Hf O O O B La La O O O O La O O O La O La O B La O", "tags": "11101001101000111110100100000011100101010110010010110101001111001000111022211212212212111122111211121212112121212212112221222121211121221212122111111111111111111111", "positions_angstrom": [[2.702, 5.752, 10.06], [3.395, 1.293, 12.139], [4.878, 0.286, 9.94], [3.048, 6.274, 8.545], [5.907, 5.903, 9.944], [3.704, 4.766, 6.08], [3.866, 1.414, 7.59], [2.871, 10.405, 11.462], [5.974, 8.097, 13.033], [5.513, 8.206, 5.465], [6.871, 4.683, 12.158], [8.765, 9.824, 6.398], [5.03, 0.634, 8.407], [2.208, 0.648, 5.641], [0.106, 9.292, 11.572], [4.082, 9.345, 11.724], [5.643, 7.257, 9.09], [8.189, 6.741, 11.213], [8.278, 1.496, 9.988], [8.962, 6.721, 6.589], [4.283, 6.469, 12.123], [8.94, 5.704, 7.868], [10.147, 10.12, 5.553], [3.122, 5.49, 11.623], [7.987, 1.631, 8.384], [7.657, 6.452, 5.618], [0.04, 3.918, 9.026], [5.44, 9.821, 7.515], [5.764, 9.775, 5.908], [8.961, 4.293, 8.665], [1.448, 10.016, 12.188], [5.48, 9.642, 10.926], [0.3, 1.302, 9.37], [3.611, 1.467, 5.99], [2.461, 5.691, 5.477], [7.216, 5.543, 10.817], [8.666, 0.412, 7.587], [8.066, 0.839, 11.443], [1.766, 6.825, 7.724], [1.018, 10.35, 9.171], [6.324, 6.992, 7.662], [8.104, 4.448, 9.994], [2.63, 2.739, 12.071], [6.371, 1.542, 8.457], [6.106, 6.777, 6.057], [7.477, 3.794, 14.668], [8.414, 3.063, 7.735], [5.112, 5.533, 5.654], [2.462, 10.477, 9.886], [1.471, 6.856, 6.114], [6.124, 8.488, 10.003], [0.294, 9.13, 9.971], [4.819, 0.511, 5.313], [3.668, 3.987, 11.992], [8.879, 8.308, 6.994], [6.759, 10.332, 11.653], [3.632, 4.993, 7.7], [3.628, 3.132, 5.667], [10.309, 7.969, 12.405], [10.134, 3.121, 11.528], [4.956, 6.99, 13.496], [3.634, 3.977, 15.651], [1.202, 9.896, 6.06], [1.726, 8.403, 5.58], [7.094, 5.021, 13.714], [1.096, 9.805, 7.664], [4.09, 7.516, 8.743], [7.354, 10.024, 5.581], [9.278, 10.242, 11.656], [1.962, 2.823, 10.593], [0.409, 2.753, 10.158], [10.402, 6.494, 5.847], [4.215, 9.406, 23.019], [9.472, 9.401, 23.031], [5.362, 0.653, 23.453], [3.15, 9.597, 19.344], [7.029, 2.18, 17.779], [0.436, 2.401, 21.635], [10.379, 4.806, 14.644], [5.687, 5.905, 21.634], [5.358, 4.156, 23.448], [1.729, 4.015, 19.803], [4.211, 5.903, 23.018], [8.218, 2.402, 21.448], [3.793, 8.751, 16.18], [1.553, 0.653, 21.917], [4.64, 9.143, 18.106], [0.412, 4.046, 18.353], [1.791, 0.724, 19.742], [8.01, 5.922, 19.163], [0.439, 9.403, 21.636], [8.213, 5.905, 21.448], [4.33, 0.868, 19.301], [10.256, 9.458, 17.361], [0.258, 7.591, 15.578], [1.548, 7.652, 21.913], [5.824, 0.454, 17.972], [3.139, 2.52, 19.375], [6.826, 4.083, 19.824], [2.922, 0.658, 23.392], [0.552, 0.771, 18.024], [10.615, 7.648, 23.446], [0.519, 9.638, 15.364], [5.358, 7.654, 23.45], [9.82, 2.429, 17.837], [7.036, 0.52, 19.748], [8.176, 0.654, 23.41], [0.897, 7.72, 17.876], [4.212, 2.403, 23.021], [1.928, 2.49, 17.746], [2.961, 5.9, 21.43], [5.723, 5.711, 14.274], [1.549, 4.151, 21.914], [2.967, 9.414, 21.431], [7.151, 7.708, 19.811], [5.693, 9.406, 21.64], [9.297, 6.158, 15.741], [8.332, 5.342, 17.219], [2.918, 4.154, 23.387], [9.47, 2.399, 23.031], [0.433, 5.9, 21.631], [4.623, 3.749, 18.88], [8.173, 7.654, 23.404], [6.803, 4.154, 21.93], [10.615, 4.15, 23.449], [5.848, 9.088, 15.831], [2.965, 2.401, 21.43], [2.174, 9.783, 17.568], [2.919, 7.655, 23.382], [6.004, 5.599, 18.328], [8.456, 9.211, 19.296], [4.849, 1.415, 16.506], [9.467, 5.899, 23.03], [7.384, 9.506, 17.55], [8.172, 4.152, 23.404], [8.222, 9.411, 21.448], [8.328, 2.263, 19.277], [10.619, 0.65, 23.451], [1.789, 7.999, 19.622], [6.807, 0.654, 21.934], [9.506, 7.439, 18.864], [5.692, 2.404, 21.64], [6.802, 7.654, 21.931], [9.336, 4.259, 19.516], [2.674, 7.275, 16.899], [1.834, 5.74, 12.566], [7.06, 8.767, 16.378], [2.182, 5.641, 15.116], [9.724, 2.305, 14.013], [8.03, 1.792, 12.696], [7.956, 7.913, 15.81], [9.533, 0.508, 19.389], [9.583, 10.26, 14.272], [8.078, 8.602, 13.304], [8.306, 6.133, 13.862], [0.64, 1.101, 15.92], [3.85, 7.392, 14.596], [2.865, 1.79, 15.387], [2.55, 9.823, 14.997], [10.095, 5.564, 12.108], [0.554, 5.702, 17.27], [5.715, 4.526, 19.081], [5.808, 3.786, 16.395], [1.717, 2.746, 13.412]]}, "run_times": ["melt and quench of 2 cells with the learned potential PET-MAD, 64 runs (164 atoms): 2,073 to 5,187 s each on 4 vCPUs (AMD EPYC, Intel Xeon).", "r²SCAN relaxation, 127 runs (164 atoms): 141 to 1,256 s each on 16 vCPUs (AMD EPYC, Intel Xeon).", "HSE06 single point, 4 runs (164 atoms): 614 to 1,033 s each on 16 vCPUs (Intel Xeon)."]}